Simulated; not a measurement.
{"material": "amorphous As₃₁Se₅₂Te₁₇", "nominal_atomic_percent": {"As": 31.0, "Se": 52.0, "Te": 17.0}, "how_its_cells_were_made": "A learned potential (a NEP) cooled 6 melts of about 100 atoms (starting temperature 1200 K) at 0.7 K/ps, under 0.3 GPa, and another, PET-MAD, annealed them. VASP, in r²SCAN+rVV10 without spin, then relaxed each glass's atoms and volume at 0 K. The melts were cooled under a load, which was chosen to bring six trial glasses near their measured densities. So fast a quench leaves more disorder than a real glass has, and the composition may really crystallise or unmix.", "cells": 5, "density": {"method": "The volume that VASP's r²SCAN+rVV10 gave after the learned potential's quench.", "known_error": "It was about 4% under the measured density in 32 chalcogenide glasses and films.", "g_per_cm3": 4.69}, "thermal_conductivity": {"method": "Calculated by the harmonic theory of Allen and Feldman, in r²SCAN+rVV10 without spin, by our plane-wave PAW DFT code. That relaxed each cell's atoms again at its volume, to 0.003 eV/Å, and found its force constants by perturbation theory, at 300 eV and Γ. They were interpolated to 4×4×4 wavevectors, with the long-ranged forces of the Born charges. Those forces are left out in cells 1 and 5, where the filled and empty levels at that k-point, which may be a defect's, lie within 0.5 eV, and the levels there are smeared by 0.05 eV. A mode's diffusivity sums its couplings to the others by the heat flux, and we gave that sum's delta function a Gaussian's standard deviation of 0.34 to 0.36 meV, which is four spacings of the lower half of the modes. The modes have Bose–Einstein statistics, and the structure is frozen at every temperature. Anharmonicity, the long free paths of sound waves, any electrons' heat and a film's interfaces are left out.", "known_error": "It usually reads low, and it failed its check on changes. For about 35 chalcogenide glasses and films at room temperature, it gave a median of about 0.75 of the measured value, and 0.6 to 1.15 for eight in ten. Most bulk selenides read about 0.7, as did Ge₂Sb₂Te₅, the best-measured film, while one laboratory's films and two Te-rich glasses mostly read high. It followed the changes among bulk Ge–Ga–Se glasses, but among like tellurides it did worse than assuming none. Other temperatures are unchecked, and many such glasses soften or crystallise below 600 K.", "numerical_tests": "In tests on about ten chalcogenide cells, another k-point moved the value at 300 K by up to 4%, and the recommended 500 eV by about 1% at most. Leaving out the Born charges' forces lowered it by 2 to 6%. VASP's force constants, with our own sum, gave 7% more in one cell. Twice the atoms moved GeSe₂'s by −1 ± 3%.", "cautions": ["Some of these results are doubtful; see the notes after them."], "at_300_k_w_per_m_k": 0.141, "its_standard_error_over_the_cells": 0.003, "by_cell_at_300_k_w_per_m_k": {"1": 0.13, "2": 0.146, "3": 0.142, "4": 0.141, "5": 0.148}, "thermal_diffusivity_at_300_k_mm2_per_s": 0.109, "by_temperature_w_per_m_k": {"100 K": 0.13, "150 K": 0.136, "200 K": 0.139, "250 K": 0.141, "300 K": 0.141, "400 K": 0.142, "500 K": 0.143, "600 K": 0.143}, "notes_on_the_results": {"cautions": ["In cell 5, some interpolated modes away from Γ are imaginary, and are left out."]}}, "minimum_thermal_conductivity": {"method": "Cahill and Pohl's formula, for comparison, with the speeds of sound from Voigt's averages of VASP's r²SCAN+rVV10 elastic constants. For those a learned potential proposed how the ions follow a strain.", "known_error": "It reads high. For about 35 chalcogenides, the value at 300 K was a median 1.3 times the measured one, and 1.1 to 2.1 for eight in ten. Such cells' Young's moduli average about 14% under the measured ones, so the speeds are probably a little low.", "longitudinal_and_transverse_speeds_km_per_s": [2.14, 1.13], "at_300_k_w_per_m_k": 0.25, "at_high_temperature_w_per_m_k": 0.25}, "thermodynamics": {"method": "Our harmonic sums over the same r²SCAN+rVV10 modes of our DFT code, at constant volume.", "known_error": "They weren't checked against measurements. They leave out anharmonicity, expansion, the glass transition and the configurational entropy.", "heat_capacity_j_per_g_k": {"100 K": 0.212, "150 K": 0.247, "200 K": 0.264, "250 K": 0.273, "300 K": 0.278, "400 K": 0.283, "500 K": 0.285, "600 K": 0.287}, "vibrational_entropy_at_300_k_j_per_k_and_mole_of_atoms": 44.0, "zero_point_energy_mev_per_atom": 24.0}, "vibrations": {"method": "Our sums over the same harmonic r²SCAN+rVV10 modes and Allen–Feldman diffusivities of our DFT code, with the cells pooled. A participation ratio is 1 where all atoms share a mode's energy equally.", "known_error": "They weren't checked against measurements. In four cells of various glasses, VASP's wavenumbers agreed within about 5 cm⁻¹ (root mean square). So small a cell describes the lowest band poorly, and overstates a localised mode's participation ratio.", "columns": ["per cent of the modes", "their mean diffusivity in mm²/s", "per cent of the conductivity at 300 K", "their mean participation ratio at Γ", "per cent of the infrared intensity at Γ, by the Born charges of cells 2, 3 and 4"], "by_wavenumber_per_cm": {"0 to 20": [3.5, 0.403, 13.5, 0.43, 0.4], "20 to 40": [10.5, 0.268, 27.0, 0.48, 1.4], "40 to 60": [12.0, 0.188, 21.6, 0.46, 2.8], "60 to 80": [12.0, 0.137, 15.6, 0.43, 4.1], "80 to 100": [9.8, 0.093, 8.6, 0.38, 4.3], "100 to 120": [8.6, 0.057, 4.6, 0.28, 6.0], "120 to 140": [3.9, 0.029, 1.0, 0.16, 1.5], "140 to 160": [3.0, 0.009, 0.3, 0.07, 4.4], "160 to 180": [2.9, 0.012, 0.3, 0.07, 5.5], "180 to 200": [4.5, 0.02, 0.8, 0.09, 16.7], "200 to 220": [7.4, 0.032, 2.1, 0.16, 24.7], "220 to 240": [8.6, 0.03, 2.3, 0.19, 12.7], "240 to 260": [8.4, 0.025, 1.8, 0.17, 9.4], "260 to 280": [4.7, 0.015, 0.6, 0.1, 4.4], "280 to 300": [0.3, 0.006, 0.0, 0.04, 1.3], "300 to 320": [0.1, 0.001, 0.0, 0.02, 0.4]}}, "dielectric_response": {"method": "Perturbation theory in r²SCAN+rVV10 by our DFT code, on one shifted k-point, with the ions' part from the harmonic modes at Γ. One soft mode can dominate that part in a cell, so these are medians over cells 2, 3 and 4.", "known_error": "These weren't checked against measurements, and defect levels in a quenched cell's gap can inflate them. In 99 chalcogenide cells the electronic constant was a median 6% above that of a method in VASP, and the static one 9%. In cells 2 and 4, the program warned that the k-points may be too few for this response.", "electronic_dielectric_constant": 10.4, "static_dielectric_constant": 16.9, "mean_born_charges_e": {"As": 1.89, "Se": -1.2, "Te": 0.25}}, "notes_on_the_results": {"remarks": ["One melt gave no relaxation. The relaxation stalled."]}, "run_times": ["r²SCAN+rVV10 relaxation, perturbation theory and Allen–Feldman sums in our DFT code, 2 runs (98 to 102 atoms): 1,181 to 1,213 s each on 16 vCPUs (AMD EPYC).", "r²SCAN+rVV10 relaxation, perturbation theory with a field and Allen–Feldman sums in our DFT code, 3 runs (98 to 102 atoms): 1,197 to 1,218 s each on 16 vCPUs (AMD EPYC)."]}